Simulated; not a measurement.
{"formula": "MgZnO2", "space_group": "R-3m", "property": "point defect", "of": {"defect": "N on O's site"}, "method": {"name": "r²SCAN supercell at one k-point, searched from several starting structures in PBEsol, relaxed in VASP, given its energies by single points in our DFT code, corrected for its size, and set against HSE06's band edges", "program": "VASP 6.6.1 for the supercells' structures, with our DFT code for their energies, our DFT code for the band edges and the permittivity, our DFT code for the search for higher spins, and pydefect 0.10.1 for the correction", "known_error": "Twenty-four acceptors' levels were 0.26 eV from measured ones on average, and mostly too deep; formation energies were 0.5 eV off for Schottky and Frenkel pairs, nearly all in halides, and a like calculation of neutral oxygen vacancies was 0.8 eV off. All those tests but the oxygen vacancies' had VASP's energies for the supercells, and not our DFT code's. For those energies the cells weren't relaxed again in our DFT code, which would usually change the energies only slightly. A capture's relaxation and emission peak are more sensitive to that."}, "notes": ["Charges from +3 to −1 were calculated, in a supercell of 80 atoms whose images lie 9.9 Å apart. There, at one mean-value k-point, away from Γ, VASP relaxed 18 defect structures with PBEsol, and then, with r²SCAN, the best at each charge that the defect held. A relaxation stops, often at its first step in the second functional, once it is predicted to gain under 4 meV more in the first or 8 meV in the second, and that gain is counted. One that runs out of steps may have up to 50 meV left. The size correction (after Kumagai and Oba) uses a static permittivity of 14.0 to 16.5 by axis.", "The remaining notes are on the crystal's structure and ground state.", "The gap in r²SCAN is typically 20 to 30% too narrow, by our tests."], "caution": "Some of these results are doubtful; see the notes after them.", "structure": {"cell": {"a": 3.001, "c": 14.626}, "sites": [["Mg", "3a", 0, 0, 0], ["Zn", "3b", 0, 0, 0.5], ["O", "6c", 0, 0, 0.2523]], "relaxed_in": "r²SCAN", "starting_structure": "a calculated one from the Alexandria database"}, "values": {"host_band_gap_eV": 4.47, "stable_charges": null, "transition_levels": [{"charges": "+3/+2", "above_valence_band_eV": null, "below_conduction_band_eV": null}, {"charges": "+2/+1", "above_valence_band_eV": null, "below_conduction_band_eV": null}, {"charges": "+1/0", "above_valence_band_eV": null, "below_conduction_band_eV": null}, {"charges": "0/-1", "above_valence_band_eV": null, "below_conduction_band_eV": null}], "formation_energy_with_fermi_level_at_valence_band_top_eV": {"+3": null, "+2": null, "+1": null, "0": 3.1, "-1": 5.0}, "formation_energy_with_fermi_level_in_mid_gap_eV": 2.76, "growth_for_these_energies": {"favours_the_defect": "most", "chemical_potentials_from_elements_at_0_K_eV": {"N": -1.03, "O": -3.27}, "in_equilibrium_with": ["the phases into which the crystal would decompose, in its place", "N₂ gas at 1000 K and 1 bar", "elemental Zn", "solid ZnO from the Materials Project"]}, "unpaired_electrons": {"+3": null, "+2": null, "+1": null, "0": 1, "-1": 0}, "capture_of_a_carrier": {"charge_before": 0, "captures": "electron", "zero_phonon_line_eV": 2.57, "relaxation_energy_eV": null, "mean_phonon_energy_meV": null, "huang_rhys_factor": null, "classical_barrier_to_nonradiative_capture_eV": null, "emission_peak_if_radiative_eV": null, "emission_width_at_300_K_eV": null}}, "ground_state": {"method": "r²SCAN", "program": "our DFT code", "energy_above_hull_meV_per_atom": 50, "magnetic_order": "none"}, "notes_on_the_results": {"notes": ["Aligned by the mean electrostatic potential, HSE06's valence-band top lies 0.92 eV below r²SCAN's, and its conduction-band bottom 0.19 eV above r²SCAN's, whose gap is 3.36 eV with the supercell's settings. Unless it is said below, a deep level stays put while those edges move, so its depth changes by that edge's shift.", "The formation energies and levels are from single points in our DFT code with r²SCAN, at the same k-point, on the structures that VASP relaxed: the perfect cell's and the defect's at charges of +3, +2, +1, 0 and −1. The elements' energies are our DFT code's too, as the chemical potentials are. The structures, the spins, the orbitals that decide which states count and the relaxation that follows a capture are VASP's. So are r²SCAN's own gap and band edges above, and the energy by which the perfect crystal traps a carrier, which therefore compares only roughly with the energies here.", "At a charge of −1, it has 3 Zn at 2.02 Å and 3 Mg at 2.11 Å, where O had 3 Mg at 2.10 Å and 3 Zn at 2.14 Å. At a charge of 0, with one unpaired electron and 57% of the atoms' spin on one N, it has 3 Zn at 2.08 Å and 3 Mg at 2.18 Å, where O had 3 Mg at 2.10 Å and 3 Zn at 2.14 Å. At a charge of +1, with two unpaired electrons and 49% of the atoms' spin on one N, it has 3 Zn at 2.11 Å and 3 Mg at 2.22 to 2.27 Å, where O had 3 Mg at 2.10 Å and 3 Zn at 2.14 Å. At a charge of +2, with three unpaired electrons and 41% of the atoms' spin on one N, it has 3 Zn at 2.11 Å and 3 Mg at 2.31 Å, where O had 3 Mg at 2.10 Å and 3 Zn at 2.14 Å. At a charge of +3, with two unpaired electrons and 55% of the atoms' spin on one N, it has 1 O at 1.33 Å, 2 Mg at 2.06 Å and 1 Zn at 2.29 Å, where O had 3 Mg at 2.10 Å and 3 Zn at 2.14 Å (of which 1 Mg is now 2.40 Å away and 2 Zn are now 2.87 Å away), and lies 0.8 Å off the site, and one O atom has moved 0.9 Å towards the defect's site.", "These energies put the crystal 50 meV per atom above its competing phases of other formulas, so it is taken as level with them, which narrows the chemical potentials' range or fixes them.", "Where a closed shell's last filled and first empty orbitals lay close in energy and were at least partly localised, our DFT code relaxed it in r²SCAN both without spin and as a triplet. For the charge of +3, where they lay 0.33 eV apart, the triplet was then relaxed in VASP too, and there it lies 0.30 eV lower than the closed shell, and so takes its place. No state with opposed spins and no net moment was sought.", "At a charge of 0 the defect can capture an electron from the conduction-band bottom, which frees 2.57 eV. The energy that the atoms then give to phonons is too sensitive to the small forces that were left on the initial structure, so it isn't given, and nor is what follows from it. Any error in HSE06's gap passes into these energies.", "This method gives each carrier all of its band edge's move from r²SCAN to HSE06, or none of it, though a carrier may really take a part. Carriers that several atoms near the defect share are given none, which may leave the calculated state too low at a charge of +3, +2, +1 and 0. So the energy at a charge of +3, +2 or +1 turns on that, and isn't settled. That leaves the list of stable charges and the levels (+3/+2), (+2/+1) and (+1/0) unsettled.", "N₂ and O₂ are taken as no richer than at 1000 K and 1 bar, and all else is at 0 K. No growth is in equilibrium with so unstable a crystal. Its own atoms' chemical potentials are on average 0.05 eV higher than those that are used, and one element's may be many times that, which would shift the formation energies, but not the levels.", "By this method, the last hole at a charge of +3 is bound hardly more deeply, if at all, than one that traps itself in the perfect crystal, which gains 0.42 eV with its self-interaction avoided. So it may belong or pass to the host, and that charge may not be stable. Each charge's spin was chosen at a k-point that splits degenerate levels, and in PBEsol unless another came close there or a triplet was run as above, so a higher one may be the true one. Only the nearest neighbours are listed, so longer bonds may be left out. HSE06 often makes so wide a gap too narrow, by a few tenths of an eV or, in the widest, by over 2 eV, so levels may lie further from one edge or both than is given, and one just inside the true gap may be missed. The edges' error also passes into the formation energies of charged states, and of those with a shallow or localised carrier.", "With two or more holes, this defect may have a lower structure than the search found, since the atoms around it can then bond or move in more ways than were tried. So the values that this is likeliest to change aren't given, and the others are for the structures that were found."]}, "run_times": {"this_property": ["Our DFT code, r²SCAN single point, 7 runs: from 5 s (4 atoms, 256 k-points) to 77 s (80 atoms, 1 k-point, spin-polarised, charged cell) on 4 vCPUs, summing to 4.9 min.", "Our DFT code, HSE06 single point with band energies (4 atoms, 196 k-points, bands at 2 k-points): 9 s on 16 vCPUs (AMD EPYC).", "Our DFT code, r²SCAN single point with band energies (4 atoms, 500 k-points, bands at 4 k-points): 3 s on 4 vCPUs (AMD EPYC).", "Our DFT code, r²SCAN DFPT Γ-point phonons, permittivity and Born charges with their ground state (4 atoms, 256 k-points, further k-points of its own for the field's response): 10 s on 4 vCPUs (AMD EPYC).", "pydefect, finite-size charge corrections, 24 runs: 2 to 5 s each on 4 vCPUs, summing to 55 s.", "Our DFT code, r²SCAN relaxation of a supercell's atoms, to compare its spins, 2 runs (80 atoms, 1 k-point): 98 s (2 steps) and 3.1 min (spin-polarised, 4 steps) on 4 vCPUs (Intel Xeon).", "Its runs, timed or not, include those on the perfect crystal, and any on an element, but not those behind its hull of competing phases."]}}